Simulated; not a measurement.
{"formula": "RbNa2Si17", "space_group": "Fd-3m", "property": "relaxed structure and formation energy", "method": {"name": "r²SCAN", "program": "dft", "known_error": "On alloys and other crystals with few anions or none in our tests, it missed measured formation enthalpies by 0.05 eV per atom and volumes by 1.5% on average. Its competing phases and elements may have used one too. Put on one zero, their energies agreed within 0.13 meV per atom in nine of ten, but about one magnetic run in fifty ended in another state."}, "notes": ["A learned potential took the relaxation's first steps, and DFT finished it. No distortion of lower symmetry was looked for, except any that an order of spins or orbitals brings, so the crystal may be unstable against one.", "The hull is built from a list of measured and predicted phases of these elements, in the same method. Most of those were relaxed by a learned potential and then loosely by DFT, which in a few left the potential's cell as it was.", "The states at the Fermi level are averaged over about 0.1 eV.", "A label such as Si1 counts that element's sites, in the structure's order.", "The formation energy is relative to bcc Rb, bcc Na and diamond Si.", "Our list of phases has no other structure of this formula, so none was compared."], "structure": {"origin_choice": 2, "cell": {"a": 14.747}, "sites": [["Rb", "8a", 0.125, 0.125, 0.125], ["Na", "16d", 0.5, 0.5, 0.5], ["Si", "8b", 0.375, 0.375, 0.375], ["Si", "32e", 0.2826, 0.2826, 0.2826], ["Si", "96g", 0.0676, 0.0676, 0.8704]], "relaxed_in": "r²SCAN", "before_relaxation": {"source": "a measured one from the Crystallography Open Database", "space_group": "Fd-3m", "origin_choice": 2, "cell": {"a": 14.74}, "sites": [["Rb", "8a", 0.125, 0.125, 0.125], ["Na", "16d", 0.5, 0.5, 0.5], ["Si", "8b", 0.375, 0.375, 0.375], ["Si", "32e", 0.2825, 0.2825, 0.2825], ["Si", "96g", 0.0676, 0.0676, 0.8706]]}}, "values": {"formation_energy_eV_per_atom": -0.043, "energy_above_hull_meV_per_atom": 0, "cohesive_energy_eV_per_atom": 4.16, "band_gap_eV": 0.0, "states_at_fermi_level_per_eV_per_atom": 0.26, "unenhanced_sommerfeld_coefficient_mJ_per_K2_per_mol_of_atoms": 0.62, "density_g_per_cm3": 2.52, "volume_Å3_per_atom": 20.04, "magnetic_order": "none", "dimensions_of_bonding": 3, "is_polar": false, "nearest_neighbours_Å": {"Si–Si": 2.36, "Na–Si": 3.19, "Rb–Si": 3.94}, "neighbours": {"Rb": "28 Si (12 at 3.94, 12 at 4.02 and 4 at 4.03 Å)", "Na": "20 Si (2 at 3.19, 6 at 3.28 and 12 at 3.37 Å)", "Si1": "4 Si at 2.36 Å and 4 Na at 3.19 Å", "Si2": "4 Si (1 at 2.36 and 3 at 2.37 Å), 3 Na at 3.28 Å and 1 Rb at 4.03 Å [12 more Si at 3.78 to 3.85 Å]", "Si3": "4 Si (1 at 2.37, 2 at 2.38 and 1 at 2.39 Å), 2 Na at 3.37 Å and 2 Rb at 3.94 and 4.02 Å [10 more Si at 3.78 to 3.92 Å]"}, "lowest_mixture_of_other_formulas": [{"formula": "Si", "share_of_atoms": 0.7}, {"formula": "NaSi", "space_group": "C2/c", "share_of_atoms": 0.167, "formation_energy_eV_per_atom": -0.069, "structure_is_from": "the Materials Project"}, {"formula": "Rb3NaSi4", "space_group": "P2_1/c", "share_of_atoms": 0.133, "formation_energy_eV_per_atom": -0.124, "structure_is_by_analogy": true}], "energy_above_that_mixture_meV_per_atom": -15}, "measured": ["Measured at an unlisted temperature: a = 14.740 Å (Bobev and Sevov, Journal of Solid State Chemistry 153, 92, 2000; COD 1520872). The relaxed volume is 0.1% larger. In the measured cell, the relaxed fractional coordinates put every atom within 0.01 Å of its measured place.", "Measured: volume 20.02 Å³/atom (diffraction)."], "notes_on_the_results": {"notes": ["The relaxed crystal is itself among the listed phases, one from the Materials Project, and the Materials Project or the COD lists a sample in its space group.", "No moments survive from a start with parallel spins.", "Its Fermi level lies about 0.9 eV above a gap of about 1.0 eV, with 6 electrons between them for every 40 atoms."]}, "run_times": {"relaxation_and_ground_state": ["The learned potential PET-MAD, first guess at the structure, which DFT may not use (40 atoms): 14 s on 4 vCPUs (AMD EPYC).", "r²SCAN single point (40 atoms, 16 k-points, spin-polarised): 40 s on 4 vCPUs (AMD EPYC).", "r²SCAN single point, 2 runs (40 atoms, 4×4×4 k-mesh, light settings): 7 s and 14 s (spin-polarised) on 16 vCPUs (AMD EPYC).", "r²SCAN relaxation, 2 runs (40 atoms): 16 s (5×5×5 k-mesh, 4 steps) and 17 s (4×4×4 k-mesh, 5 steps) on 16 vCPUs (AMD EPYC).", "r²SCAN single point with band energies (40 atoms, 4×4×4 k-mesh, bands at 32 k-points): 14 s on 16 vCPUs (AMD EPYC).", "Together these used 22 vCPU-minutes."]}}